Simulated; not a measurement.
{"material": "amorphous SiO₂/largely crystalline HfO₂ with an oxide layer of Sn, at 3.6×10¹⁴ cations/cm²", "family": "thinner and thicker dipole layers between amorphous silica and largely crystalline hafnia", "design": {"dopant": "Sn", "codopant": null, "share": 50, "cations": 4}, "added_cations_1e14_per_cm2": {"Sn": 3.63}, "method": "Learned potentials made this structure. NEP89 quenched the two films, and PET-MAD relaxed them, and then, with every mass set to 25 u, melted the middle of the stack at 5000 K, held it at 3200 K for 4.5 ps, cooled it to 1400 K in 9 ps and then to 100 K, and relaxed it. r²SCAN at 500 eV (PAW, Γ point, dipole correction) then relaxed it for up to 12 steps, towards 0.12 eV/Å. Atoms tagged 0 stayed where the potentials put them, and those tagged 2 moved as one body. The undoped stacks' and crystalline oxides' values were calculated beforehand in the DFT code, with the same PAW files. A threshold shift is the vacuum step of a blank, which is the same stack with a layer of HfO₂, less this stack's. The blank's layer has as many cations as this one. What HSE06 adds to the blank is taken from a blank with eight. No cell was tested for whether bonds still join the silica to the hafnia.", "check_against_measurements": "At this dose the method failed its check. With La, Al and Y, mean shifts from the blank were 0.165 V off, where predicting no shift gives 0.166, though the three came out in the measured order. From the stack with no layer, which wasn't the check's zero, they were 0.05 V off. The measured values were interpolated or scaled from other doses, and the other elements and quantities are unchecked at this one. No measured shift was compared for Sn.", "limits": "There is no silicon channel, gate metal or fixed charge, and the layer was put at the interface by hand. The potentials have no explicit long-range electrostatics. PET-MAD's energies favour large dipoles more than r²SCAN's do, so it probably exaggerates differences between layers. The slab's free faces can set its gap. The melt's height is fixed by an assumed volume for each oxide, which the added thickness mostly repeats.", "note": "This is one small glass. Its step scatters from glass to glass by 0.6 to 1.2 V, depending on the layer, so only the mean of many is a prediction. A state's shares are as the DFT code divides it among the atoms, and another division would give other shares.", "zero_of_the_shifts": "The blank only adds HfO₂ to HfO₂, which should shift nothing, yet its vacuum step lies 0.21 ± 0.05 V from that of the stack with no layer, for an unknown cause. So the zero of these shifts is unsure by about that much, and those from the blank were mostly more negative than the measured ones. This layer's mean shift is negative from the blank and positive from the stack with no layer, so the calculation doesn't show which way it moves a threshold.", "threshold_shift_of_all_cells_V": {"mean": -0.082, "standard_error": 0.066, "cells": 118, "mean_from_the_stack_with_no_layer": 0.111}, "r2SCAN": {"vacuum_step_hafnia_less_silica_eV": -1.308, "slab_gap_eV": 1.699, "highest_filled_state_shares": {"O": 0.96, "Si": 0.01, "Hf": 0.03, "Sn": 0.01}, "lowest_empty_state_shares": {"O": 0.49, "Si": 0.0, "Hf": 0.06, "Sn": 0.44}, "threshold_shift_V": -0.53, "largest_force_left_eV_per_angstrom": 1.522, "dopants": {"Sn": {"effective_coordination_number": 4.74, "oxygen_bond_angstrom": 2.006, "share_of_its_oxygens_on_Si": 0.18, "share_of_its_oxygens_on_Hf": 0.76}}, "Si_O_Si_bridges": 44, "oxygens_on_one_Si": 8, "O_O_bonds": 0}, "structure_from_the_learned_potentials": {"cell_angstrom": [10.5, 10.5, 28.0], "elements": "O Si Si O O Si Si O O Si O O O O O O Si Si O O O O O Si O O O O O Si O O Si Si Si O O O O O Si O Si O O Si O Si O O O O O O Si Si Si O Si O Si O O O O O Si Si Si O O O O O O O Hf O O Hf Hf O Hf O Hf O O Hf O O O Hf O O Hf O Hf O O Hf O O O O Hf O O O Hf Hf O O O Hf O Hf O Hf O O O Hf O Hf O Hf O O O Hf O O Hf O O Hf O Hf O O O Hf O O Sn O O O O Sn Sn Sn O O O O", "tags": "011101101001001000001100111100000101100011010011010001100011010011011000122121121211212112122221111211222212211222212111211221121211122122112122111111111111", "positions_angstrom": [[3.617, 1.126, 7.479], [10.123, 3.755, 11.879], [7.88, 1.555, 11.896], [8.034, 1.068, 10.334], [2.63, 7.328, 5.652], [7.062, 7.293, 11.981], [1.429, 1.419, 10.818], [6.095, 4.151, 5.89], [7.116, 8.905, 12.272], [1.507, 3.139, 6.275], [9.418, 0.23, 6.106], [1.811, 7.925, 10.093], [2.141, 4.634, 6.036], [0.182, 6.115, 6.098], [5.91, 3.282, 10.379], [10.441, 2.784, 5.943], [6.279, 2.517, 6.08], [1.749, 6.162, 6.428], [7.219, 9.412, 6.958], [8.988, 1.961, 8.029], [1.81, 0.099, 11.638], [8.818, 2.856, 12.092], [2.459, 2.173, 5.378], [8.832, 9.543, 7.059], [5.84, 4.296, 13.087], [4.007, 9.064, 10.65], [10.419, 7.056, 11.321], [2.21, 8.214, 12.517], [9.32, 8.074, 6.663], [2.61, 7.685, 8.748], [4.846, 8.746, 6.419], [6.202, 2.205, 7.679], [6.778, 5.261, 6.88], [7.575, 9.774, 13.584], [9.443, 6.507, 7.034], [0.132, 1.157, 9.928], [6.327, 1.84, 12.308], [1.699, 2.822, 7.87], [9.465, 6.393, 8.666], [7.808, 2.2, 5.628], [1.538, 7.107, 11.508], [5.571, 7.049, 11.308], [3.26, 8.761, 6.196], [9.809, 4.678, 10.593], [5.09, 1.649, 5.363], [9.194, 1.832, 6.404], [2.751, 1.67, 9.939], [3.019, 9.511, 11.926], [9.324, 9.931, 8.558], [7.977, 6.744, 10.746], [3.969, 6.852, 9.062], [2.619, 8.9, 7.674], [6.53, 4.688, 8.38], [1.44, 7.688, 16.83], [5.418, 3.204, 11.973], [3.077, 2.262, 8.506], [6.088, 8.315, 7.325], [6.265, 6.781, 6.835], [9.435, 6.247, 10.305], [1.0, 2.781, 11.659], [3.602, 1.123, 5.848], [3.963, 10.224, 12.968], [8.343, 5.433, 6.535], [1.749, 6.509, 8.036], [8.5, 0.43, 12.875], [8.316, 8.959, 14.763], [5.746, 3.326, 8.757], [9.211, 0.901, 9.246], [4.913, 7.816, 10.066], [5.972, 8.356, 8.958], [3.092, 10.142, 5.346], [4.138, 3.494, 8.606], [4.301, 9.655, 18.535], [0.339, 7.743, 20.631], [0.388, 9.494, 22.586], [9.042, 2.379, 15.092], [1.754, 9.492, 21.111], [2.138, 5.658, 11.877], [6.672, 0.668, 16.969], [7.003, 2.485, 21.129], [0.001, 7.623, 18.4], [5.592, 0.74, 20.641], [5.512, 4.037, 18.401], [1.078, 2.473, 18.988], [9.594, 4.236, 22.221], [1.589, 9.48, 18.987], [8.447, 9.49, 22.651], [0.25, 4.396, 18.539], [1.345, 2.786, 14.549], [8.114, 4.235, 20.843], [4.109, 4.69, 17.135], [7.003, 5.986, 21.129], [3.19, 9.49, 22.645], [8.448, 5.99, 22.651], [1.754, 2.491, 21.108], [6.846, 9.476, 19.028], [5.546, 7.812, 18.409], [3.791, 3.098, 12.13], [6.617, 8.192, 16.826], [7.006, 9.487, 21.125], [1.707, 5.946, 18.895], [3.757, 10.161, 15.83], [5.633, 2.486, 22.602], [5.587, 4.235, 20.643], [1.753, 5.992, 21.111], [2.869, 7.743, 20.827], [9.578, 5.953, 18.868], [8.117, 7.737, 20.838], [9.593, 7.738, 22.221], [2.753, 9.293, 17.236], [6.385, 3.588, 16.556], [5.588, 7.731, 20.642], [8.447, 2.485, 22.654], [9.595, 0.739, 22.22], [5.634, 5.984, 22.602], [0.325, 0.604, 18.491], [0.337, 4.241, 20.63], [5.453, 0.806, 18.56], [9.404, 3.546, 17.352], [9.127, 7.819, 16.923], [0.39, 2.492, 22.587], [2.363, 4.072, 13.197], [6.964, 2.501, 18.939], [4.336, 4.24, 22.223], [5.632, 9.488, 22.592], [10.187, 4.028, 15.28], [4.278, 2.59, 14.82], [2.871, 0.74, 20.825], [6.26, 5.964, 18.928], [4.336, 7.739, 22.223], [3.877, 7.465, 17.371], [6.419, 0.04, 14.379], [7.933, 2.32, 16.793], [2.867, 4.244, 20.827], [0.389, 5.99, 22.588], [8.109, 9.511, 17.346], [0.342, 0.745, 20.629], [4.337, 0.738, 22.222], [0.103, 4.523, 13.216], [9.55, 9.408, 18.831], [8.12, 0.738, 20.834], [7.719, 6.978, 15.332], [3.19, 2.491, 22.638], [3.19, 5.993, 22.642], [0.453, 0.876, 14.827], [1.346, 0.331, 16.796], [9.231, 0.783, 17.257], [1.063, 4.744, 16.646], [3.174, 5.175, 14.674], [2.628, 5.966, 16.861], [5.131, 4.418, 15.049], [4.636, 0.72, 14.485], [5.976, 6.087, 15.537], [4.353, 2.392, 18.599], [8.99, 5.507, 15.365], [7.462, 6.648, 13.359]]}, "structure_after_r2SCAN": {"cell_angstrom": [10.5, 10.5, 28.0], "elements": "O Si Si O O Si Si O O Si O O O O O O Si Si O O O O O Si O O O O O Si O O Si Si Si O O O O O Si O Si O O Si O Si O O O O O O Si Si Si O Si O Si O O O O O Si Si Si O O O O O O O Hf O O Hf Hf O Hf O Hf O O Hf O O O Hf O O Hf O Hf O O Hf O O O O Hf O O O Hf Hf O O O Hf O Hf O Hf O O O Hf O Hf O Hf O O O Hf O O Hf O O Hf O Hf O O O Hf O O Sn O O O O Sn Sn Sn O O O O", "tags": "011101101001001000001100111100000101100011010011010001100011010011011000122121121211212112122221111211222212211222212111211221121211122122112122111111111111", "positions_angstrom": [[3.617, 1.126, 7.479], [10.283, 3.542, 11.758], [8.017, 1.39, 11.883], [8.086, 0.997, 10.317], [2.63, 7.328, 5.652], [7.189, 7.031, 11.808], [1.51, 1.22, 10.764], [6.095, 4.151, 5.89], [7.705, 8.573, 11.942], [1.507, 3.139, 6.275], [9.418, 0.23, 6.106], [1.82, 7.92, 10.109], [2.141, 4.634, 6.036], [0.182, 6.115, 6.098], [6.04, 3.133, 10.332], [10.441, 2.784, 5.943], [6.279, 2.517, 6.08], [1.749, 6.162, 6.428], [7.219, 9.412, 6.958], [8.988, 1.961, 8.029], [1.849, -0.073, 11.629], [8.956, 2.708, 12.074], [2.459, 2.173, 5.378], [8.832, 9.543, 7.059], [6.025, 4.1, 12.965], [4.081, 8.963, 10.87], [10.444, 6.797, 11.266], [2.106, 8.001, 12.557], [9.32, 8.074, 6.663], [2.61, 7.685, 8.748], [4.846, 8.746, 6.419], [6.202, 2.205, 7.679], [6.778, 5.261, 6.88], [7.915, 9.39, 13.349], [9.443, 6.507, 7.034], [0.18, 1.078, 9.907], [6.455, 1.631, 12.303], [1.699, 2.822, 7.87], [9.465, 6.393, 8.666], [7.808, 2.2, 5.628], [1.548, 6.964, 11.429], [5.666, 6.962, 11.236], [3.26, 8.761, 6.196], [10.032, 4.417, 10.429], [5.09, 1.649, 5.363], [9.194, 1.832, 6.404], [2.807, 1.529, 9.89], [2.981, 9.308, 12.067], [9.324, 9.931, 8.558], [8.003, 6.149, 10.721], [3.969, 6.852, 9.062], [2.619, 8.9, 7.674], [6.53, 4.688, 8.38], [1.787, 7.204, 16.528], [5.573, 2.996, 11.893], [3.077, 2.262, 8.506], [6.088, 8.315, 7.325], [6.265, 6.781, 6.835], [9.507, 5.962, 10.223], [1.155, 2.603, 11.596], [3.602, 1.123, 5.848], [3.615, 9.893, 13.442], [8.343, 5.433, 6.535], [1.749, 6.509, 8.036], [8.685, 0.235, 12.798], [8.725, 8.72, 14.602], [5.746, 3.326, 8.757], [9.246, 0.889, 9.216], [4.94, 7.78, 10.07], [5.972, 8.356, 8.958], [3.092, 10.142, 5.346], [4.138, 3.494, 8.606], [4.656, 8.888, 18.421], [0.788, 7.135, 20.229], [0.836, 8.887, 22.184], [9.332, 1.864, 14.77], [2.202, 8.885, 20.709], [2.278, 5.535, 11.7], [7.164, 0.137, 16.591], [7.451, 1.878, 20.727], [0.315, 7.013, 18.041], [6.04, 0.133, 20.239], [5.792, 3.452, 18.102], [1.504, 1.862, 18.512], [10.043, 3.629, 21.819], [2.029, 9.015, 18.552], [8.895, 8.882, 22.249], [0.681, 3.819, 18.185], [1.475, 2.257, 14.395], [8.562, 3.628, 20.44], [4.338, 4.115, 16.894], [7.451, 5.379, 20.727], [3.638, 8.883, 22.243], [8.897, 5.382, 22.249], [2.202, 1.884, 20.706], [7.246, 8.897, 18.614], [5.949, 7.189, 18.052], [3.943, 2.952, 11.967], [6.878, 7.857, 16.431], [7.454, 8.88, 20.723], [2.099, 5.37, 18.484], [4.477, 10.128, 16.219], [6.081, 1.878, 22.2], [6.036, 3.628, 20.241], [2.201, 5.385, 20.709], [3.317, 7.135, 20.425], [9.957, 5.331, 18.5], [8.566, 7.13, 20.436], [10.041, 7.131, 21.819], [3.229, 8.718, 16.969], [6.68, 3.026, 16.235], [6.037, 7.124, 20.24], [8.896, 1.878, 22.252], [10.043, 0.132, 21.818], [6.082, 5.377, 22.2], [0.739, 0.018, 18.152], [0.786, 3.634, 20.227], [5.722, 0.079, 18.087], [9.839, 2.939, 17.008], [9.383, 7.176, 16.601], [0.838, 1.884, 22.184], [2.536, 3.958, 12.931], [7.414, 1.96, 18.549], [4.784, 3.632, 21.821], [6.081, 8.881, 22.19], [10.31, 3.706, 15.04], [4.513, 2.232, 14.579], [3.32, 0.133, 20.423], [6.683, 5.354, 18.524], [4.784, 7.131, 21.821], [4.249, 6.946, 16.942], [6.487, -0.708, 13.958], [8.189, 1.848, 16.649], [3.316, 3.637, 20.425], [0.837, 5.382, 22.185], [8.499, 8.997, 16.907], [0.79, 0.138, 20.227], [4.786, 0.131, 21.82], [0.329, 4.312, 13.091], [9.958, 8.893, 18.388], [8.568, 0.131, 20.432], [7.843, 6.531, 15.129], [3.639, 1.884, 22.236], [3.639, 5.385, 22.24], [0.499, 0.771, 15.045], [1.669, -0.338, 16.198], [9.779, 0.267, 16.683], [1.265, 4.416, 16.233], [3.392, 4.846, 14.484], [2.95, 5.475, 16.471], [5.369, 4.008, 14.904], [5.009, 0.389, 14.501], [6.161, 5.635, 15.55], [4.78, 1.762, 18.349], [8.819, 4.834, 15.103], [7.396, 6.474, 13.262]]}, "run_times": ["melt and quench of 2 cells with the learned potential PET-MAD, 64 runs (156 atoms): 2,024 to 5,084 s each on 4 vCPUs (AMD EPYC, Intel Xeon).", "r²SCAN relaxation, 128 runs (156 atoms): 91 to 918 s each on 16 vCPUs (AMD EPYC, Intel Xeon).", "HSE06 single point, 4 runs (156 atoms): 401 to 711 s each on 16 vCPUs (AMD EPYC, Intel Xeon)."]}